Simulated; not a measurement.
{"formula": "La9CSb5O4", "space_group": "P4/n", "property": "Mössbauer parameters", "of": {"nucleus": "121Sb"}, "method": {"name": "r²SCAN+rVV10", "program": "dft", "known_error": "In our tests its isomer shifts missed 16 measured ones by 0.5 mm/s on average, and its quadrupole couplings missed 83 measured ones of various elements, three of them Sb's, by 10% in the median."}, "notes": ["The parameters are for atoms at rest. Velocities are for the γ ray of 37.13 keV. The coupling is eQVzz, for the ground level's tabulated quadrupole moment Q of −543 mb (Stone, IAEA, INDC(NDS)-0833, 2021). A site's number counts its element's sites in the structure's order.", "The isomer shift is against InSb, from the density at the nucleus by a straight line that is fitted to the measured shifts of 16 sites. In our tests that line put InSb itself at +0.47 mm/s, and not at zero. How well it ranks similar crystals hasn't been tested.", "Spin–orbit coupling is left out, which can move the gradients at and beside Sb. In our tests it moved some heavy elements' by next to nothing, and Bi's in Bi₂Se₃ by over half.", "Where the asymmetry is near 1, the signs and Vzz's axis say little."], "caution": "Some of these results are doubtful; see the notes after them.", "values": {"sites": {"Sb1": {"isomer_shift_mm_per_s": 0.93, "quadrupole_coupling_mm_per_s": -3.2, "Vzz_1e21_V_per_m2": 7.3, "asymmetry": 0, "Vzz_axis": "along c (along its bonds to C and La)"}, "Sb2": {"isomer_shift_mm_per_s": 1.25, "quadrupole_coupling_mm_per_s": -0.82, "Vzz_1e21_V_per_m2": 1.88, "asymmetry": 0.9, "Vzz_axis": "at right angles to c (towards a neighbouring La)"}}, "mean_isomer_shift_mm_per_s": 1.19}, "structure": {"origin_choice": 2, "cell": {"a": 10.494, "c": 9.477}, "sites": [["La", "2c", 0.25, 0.25, 0.182], ["La", "8g", 0.0235, 0.1711, 0.503], ["La", "8g", 0.046, 0.6458, 0.1603], ["C", "2c", 0.25, 0.25, 0.4316], ["Sb", "2c", 0.25, 0.25, 0.8178], ["Sb", "8g", 0.0561, 0.6522, 0.8019], ["O", "8g", 0.0236, 0.6281, 0.402]], "relaxed_in": "r²SCAN+rVV10", "starting_structure": "a calculated one from the Materials Project"}, "ground_state": {"method": "r²SCAN+rVV10", "program": "dft", "energy_above_hull_meV_per_atom": 12, "magnetic_order": "none"}, "notes_on_the_results": {"notes": ["At Sb1, a coarser mesh of k-points changes the quadrupole coupling by 0.33 mm/s.", "At Sb2, a coarser mesh of k-points changes the quadrupole coupling by 0.06 mm/s.", "By Löwdin's projections, Sb1's valence shell holds 1.58 s and 3.92 p electrons, of which the p orbital along the axis of Vzz holds 1.28 electrons, and the two across it 1.32 each on average; Sb2's valence shell holds 1.57 s and 4.01 p electrons, of which the p orbital along the axis of Vzz holds 1.32 electrons, and the two across it 1.35 each on average. These counts move charge from anions to cations, so they compare only between sites with like neighbours, and to about 0.03 electron. In our tests an imbalance of under 0.2 electron followed the gradient poorly. In a few test crystals an s electron was worth about −19 mm/s of shift, and a p electron +1."]}, "run_times": {"this_property": ["r²SCAN+rVV10 single point with electric field gradients, 2 runs (38 atoms): 32 s (54 k-points) and 59 s (96 k-points) on 16 vCPUs (AMD EPYC).", "r²SCAN+rVV10 single point (38 atoms, 96 k-points): 94 s on 16 vCPUs (AMD EPYC).", "Together these used 49 vCPU-minutes."]}}